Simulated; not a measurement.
{"formula": "Y3Ag4Ga4", "space_group": "Immm", "property": "Bader charges", "method": {"name": "r²SCAN, with Bader's analysis of the density", "program": "our DFT code", "known_error": "In our tests on over 100 crystals, our DFT code's and VASP's mean charges of an element differed by 0.01 e in the median, and by about 0.3 e at most, in perchlorates, where our DFT code's match a calculation with all the electrons."}, "notes": ["Sites are numbered by element in the order of the structure's list, and are given only where an element's atoms differ by 0.05 e or more.", "A Bader charge is not an oxidation state: in a salt it's usually smaller, and in an alloy it also counts how the atoms share the space.", "Our own script averages the atoms' charges, and gives any maximum of the density on a bond between two like atoms of a non-metal or metalloid to those atoms.", "Electrons between the atoms, as in an electride, count as an atom's unless the density has a maximum there."], "structure": {"cell": {"a": 3.573, "b": 4.519, "c": 27.629}, "sites": [["Y", "2a", 0, 0, 0], ["Y", "4j", 0.5, 0, 0.3573], ["Ag", "4i", 0, 0, 0.2603], ["Ag", "4j", 0.5, 0, 0.0929], ["Ga", "4i", 0, 0, 0.4534], ["Ga", "4j", 0.5, 0, 0.1866]], "relaxed_in": "r²SCAN", "starting_structure": "a calculated one from the Alexandria database"}, "values": {"mean_charges_e": {"Y": 1.67, "Ag": -0.71, "Ga": -0.54}, "charges_of_unlike_sites_e": {"Ag1": -0.43, "Ag2": -0.99, "Ga1": -0.69, "Ga2": -0.39}, "mean_basin_volumes_Å3": {"Y": 16.3, "Ag": 22.4, "Ga": 21.1}}, "ground_state": {"method": "r²SCAN", "program": "our DFT code", "energy_above_hull_meV_per_atom": 44, "magnetic_order": "none"}, "run_times": {"this_property": ["Our DFT code, r²SCAN single point with Bader charges (11 atoms, 392 k-points): 53 s on 4 vCPUs (AMD EPYC)."]}}